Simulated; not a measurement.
{"formula": "Na3Sr2UTe6", "space_group": "C2/m", "property": "magnetic ordering temperature, exchange couplings and magnons", "method": {"name": "r²SCAN+rVV10 fit to collinear orders' energies, with a classical Monte Carlo", "program": "The DFT code and UppASD 6.0.2", "known_error": "Our tests had too few crystals with such spins to give its error."}, "notes": ["The couplings are from the energies of collinear orders, with the relaxed crystal held. 10 runs were made, in cells of up to 24 atoms. The k-meshes have 30 to 32 points.", "The Curie–Weiss temperature is much rougher than an ordering temperature, and can have the wrong sign where couplings compete.", "With the same couplings, quantum spins S would have mean-field and Curie–Weiss temperatures (S + 1)/S times as large as these classical ones.", "The remaining notes are on the crystal's structure and ground state.", "A partly filled 5f shell has several states in r²SCAN, and a calculation can end in one that is up to 0.1 eV per atom above the lowest, with another gap and another ranking of the magnetic orders.", "The ground state's moments on uranium are the spins alone, without the orbital moments that spin–orbit coupling brings. The real moments on uranium, and their order, may be quite different, or they may vanish.", "With moments on an open 5f shell, the gap in r²SCAN+rVV10 was typically one to two thirds of HSE06's in our tests, both without spin–orbit coupling, which may narrow them.", "r²SCAN+rVV10 can choose the wrong magnetic order, or give one to a crystal that really has none."], "caution": "Some of these results are doubtful; see the notes after them.", "values": {"neel_temperature_K": null}, "structure": {"cell": {"a": 7.961, "b": 13.781, "c": 7.81, "beta": 110.04}, "sites": [["Na", "2a", 0, 0, 0], ["Na", "4g", 0, 0.3285, 0], ["Sr", "4h", 0, 0.1665, 0.5], ["U", "2d", 0, 0.5, 0.5], ["Te", "4i", 0.2754, 0, 0.7402], ["Te", "8j", 0.2351, 0.3461, 0.7441]], "relaxed_in": "r²SCAN+rVV10", "starting_structure": "a calculated one from the Alexandria database"}, "ground_state": {"method": "r²SCAN+rVV10", "program": "dft", "energy_above_hull_meV_per_atom": 16, "magnetic_order": "antiferromagnetic"}, "notes_on_the_results": {"notes": ["The fit is too poor for any of the figures below to be given as a value. Such a misfit comes from couplings of more than two spins, from orbitals that are filled differently in different orders, or from longer couplings than could be fitted.", "They are fitted to E = −Σ J e·e over pairs of unit vectors, so a positive J favours parallel spins. There are 4 couplings, out to 9.0 Å, which take in those of longer bonds. Of the couplings, 2 are too small to tell from none, and taken as none. The fit misses the energies by 2.9 meV per spin, where those energies span 16 meV per spin. The spins are U 1.0 μB, as their shares of the net moment when all are parallel. Spin–orbit coupling is left out, and the functional describes the f moments of U badly, so what follows may be far from the truth.", "The chief couplings in meV, each with the first atom's number of such neighbours and how their spins lie: U–U −2.02 (4 at 7.96 Å, opposed), −3.27 (2 at 9.04 Å, opposed).", "All of one atom's couplings add up to: U +14.6 meV. In such a sum each counts as positive where it favours this order. In the model, parallel spins lie 15 meV per spin above this order, with the structure held.", "In the model this order is stable against every small turn, so no spiral, canting or other order lies lower.", "In a classical Monte Carlo (UppASD) it orders at 40 K, against 57 K in mean field. The order's stiffness depends on distant couplings, which stand in for all longer ones, so the Monte Carlo's figure is rough. The Curie–Weiss temperature is −57 K for these classical spins.", "Magnons, by UppASD's linear spin-wave theory without anisotropy: their band is 29 meV wide, and long waves travel at 28 km/s in the fastest direction and 10 in the slowest. But the long waves depend too much on distant couplings for that to be given as a value."]}, "run_times": {"this_property": ["r²SCAN+rVV10 single point, 10 runs (24 atoms, spin-polarised): from 15 s to 51 s (both of those: 32 k-points) on 16 vCPUs, summing to 4.7 min.", "UppASD, classical Heisenberg Monte Carlo temperature scan with the model's ground state and spin waves (2 spins and 6 couplings per cell, supercells of some thousands of spins): 19 s on 16 vCPUs (AMD EPYC).", "Together these used 80 vCPU-minutes."]}}